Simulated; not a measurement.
{"formula": "AgGaS2", "space_group": "I-42d", "property": "the elastic constants, and the bulk, shear and Young's moduli", "method": {"name": "small strains, starting from the crystal as relaxed in rVV10", "program": "VASP 6.6.1", "run_in": "rVV10", "as_run": ["VASP strained the relaxed crystal, in rVV10."], "in_general": "The cell is strained slightly along each independent direction, its atoms are relaxed, and the elastic constants are read from the stresses, in the ground state's own method and magnetic order. The moduli are Hill's means for a dense polycrystal at 0 K. They say how a perfect crystal gives at first, and nothing of when it yields or breaks. Our DFT code, VASP or ABINIT gives the forces and stresses, and our own scripts fit the constants to them. Outside our DFT code they also relax the atoms, and they correct VASP's stress for its cutoff."}, "notes": ["VASP strained the relaxed crystal, in rVV10."], "values": {"bulk_modulus_in_GPa": 62, "shear_modulus_in_GPa": 18, "Young's_modulus_in_GPa": 50}, "structure": {"cell": {"a": 5.816, "c": 10.57}, "sites": [["Ag", "4a", 0, 0, 0], ["Ga", "4b", 0, 0, 0.5], ["S", "8d", 0.2864, 0.25, 0.125]], "relaxed_in": "rVV10", "starting_structure": "a measured one from the Crystallography Open Database"}, "notes_on_the_results": {"notes": ["Elastic constants in GPa (atoms relaxed under strains of about 1%, x along a and y in the plane of a and b): C₁₁ = 82.0, C₁₂ = 55.8, C₁₃ = 54.2, C₃₃ = 72.1, C₄₄ = 21.7, C₆₆ = 30.0.", "A polycrystal, by Hill's mean: bulk modulus 62.5 GPa, shear modulus 18.2 GPa, Young's modulus 49.8 GPa, Poisson's ratio 0.37."]}, "run_times": {"this_calculation": ["The learned potential PET-OMat, finite-difference Hessian to precondition DFT's relaxation, 5 runs (8 atoms): 8 to 13 s each on 4 vCPUs (AMD EPYC), summing to 45 s.", "VASP, rVV10 relaxation in a fixed cell for the elastic constants, 5 runs (8 atoms, 288 k-points): from 68 s (1 step) to 9.6 min (4 steps) on 16 vCPUs (AMD EPYC), summing to 26 min.", "VASP, rVV10 single point for the elastic constants (8 atoms, 288 k-points): 80 s on 16 vCPUs (AMD EPYC).", "Together these used 7.4 vCPU-hours."]}}